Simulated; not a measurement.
{"formula": "LiTlMnBr4", "space_group": "I-4", "property": "relaxed structure and formation energy", "method": {"name": "r²SCAN+U+rVV10 (U = 1.7 eV on Mn)", "program": "our DFT code", "known_error": "On oxides and halides with a U in our tests, it missed measured formation enthalpies by 0.03 eV per atom and volumes by 2% on average. Its competing phases and elements may have used any of our builds. Put on one zero, their energies agreed within 0.13 meV per atom in nine of ten, but about one magnetic run in fifty ended in another state."}, "notes": ["A learned potential took the relaxation's first steps, and DFT finished it. No distortion of lower symmetry was looked for, except any that an order of spins or orbitals brings, so the crystal may be unstable against one.", "The values with spin–orbit coupling rest on a further run, with no atom moved and the spins started along c. All the others leave it out. In our tests on six compounds, our DFT code and VASP differed by 0.01 eV per atom on average in the coupling's effect on the formation energy.", "The hull is built from a list of measured and predicted phases of these elements, in the same method. Most of those were relaxed by a learned potential and then loosely by DFT, which in a few left the potential's cell as it was.", "The energies of the metals with a U, and of O₂, F₂ and Cl₂, each have a shift that is fitted to measured formation enthalpies.", "The formation energy is relative to bcc Li, hcp Tl, Mn's fitted energy and solid Br₂.", "Our list of phases has no other structure of this formula, so none was compared.", "Its gap is called direct or indirect in the zone of the magnetic cell, which is twice as large as the crystal's primitive cell and folds its bands.", "In our tests on five chlorides and bromides, the gap in r²SCAN with a U was up to 1.5 eV too narrow.", "With spin–orbit coupling a gap in r²SCAN+U+rVV10 is usually too narrow, so it needn't be nearer the real one than the gap without.", "r²SCAN+U+rVV10 can choose the wrong magnetic order, or give one to a crystal that really has none."], "values": {"formation_energy_eV_per_atom": -1.235, "energy_above_hull_meV_per_atom": 89, "band_gap_eV": 3.69, "gap_is_direct": true, "least_direct_gap_eV": 3.69, "density_g_per_cm3": 4.46, "volume_Å3_per_atom": 31.15, "magnetic_order": "antiferromagnetic", "kind_of_order_is_decided_in_this_method": true, "net_moment_μB_per_formula_unit": 0.0, "formation_energy_with_spin_orbit_eV_per_atom": -1.207, "band_gap_with_spin_orbit_eV": 3.26, "dimensions_of_bonding": 3, "is_polar": false, "nearest_neighbours_Å": {"Li–Br": 2.5, "Mn–Br": 2.55, "Tl–Br": 3.28}, "neighbours": {"Li": "4 Br at 2.50 Å [LiBr₄ tetrahedron, angles 106 to 116°]", "Tl": "8 Br (4 at 3.28 and 4 at 3.55 Å) [TlBr₈ triangular dodecahedron]", "Mn": "4 Br at 2.55 Å [MnBr₄, with angles of 95 and 145°]", "Br": "1 Li at 2.50 Å, 1 Mn at 2.55 Å and 2 Tl at 3.28 and 3.55 Å"}, "lowest_mixture_of_other_formulas": [{"formula": "TlMnBr3", "space_group": "Pnma", "share_of_atoms": 0.714, "formation_energy_eV_per_atom": -1.159, "structure_is_by_analogy": true}, {"formula": "LiBr", "space_group": "Fm-3m", "share_of_atoms": 0.286, "formation_energy_eV_per_atom": -1.736, "structure_is_from": "the Materials Project"}], "energy_above_that_mixture_meV_per_atom": 89}, "structure": {"cell": {"a": 7.233, "c": 8.334}, "sites": [["Li", "2a", 0, 0, 0], ["Tl", "2b", 0, 0, 0.5], ["Mn", "2c", 0, 0.5, 0.25], ["Br", "8g", 0.1904, 0.2227, 0.1586]], "relaxed_in": "r²SCAN+U+rVV10 (U = 1.7 eV on Mn)", "before_relaxation": {"source": "a calculated one from the Alexandria database", "space_group": "I-4", "cell": {"a": 7.239, "c": 9.899}, "sites": [["Li", "2a", 0, 0, 0], ["Tl", "2b", 0, 0, 0.5], ["Mn", "2c", 0, 0.5, 0.25], ["Br", "8g", 0.1743, 0.2432, 0.1366]]}}, "notes_on_the_results": {"notes": ["Through its 4 Br, Li shares edges with 2 Tl, and corners with 4 Tl and 4 Mn. Through its 8 Br, Tl shares edges with 2 Li and 4 Mn, and corners with 4 Li and 8 Tl. Through its 4 Br, Mn shares edges with 4 Tl, and corners with 4 Li.", "Occupations of the d shells' natural orbitals, out of 1 for each spin, with U = 1.7 eV on Mn: Mn, majority 1.00 × 3, 0.99 × 2 and minority 0.12, 0.04 × 2, 0.03 × 2."]}, "run_times": {"relaxation_and_ground_state": ["The learned potential PET-OMat, first guess at the structure, which DFT may not use (7 atoms): 8 s on 4 vCPUs (Intel Xeon).", "Our DFT code, r²SCAN+U+rVV10 single point, 5 runs (spin-polarised): from 8 s (7 atoms, 4×4×4 k-mesh, light settings) to 17 s (7 atoms, 128 k-points, light settings) on 4 vCPUs (Intel Xeon), summing to 59 s.", "Our DFT code, r²SCAN+U+rVV10 single point, 4 runs (14 atoms, spin-polarised, light settings): from 5 s (64 k-points) to 8 s (32 k-points) on 16 vCPUs, summing to 24 s.", "Our DFT code, r²SCAN+U+rVV10 relaxation, 4 runs (spin-polarised): from 7 s (14 atoms, 96 k-points, 2 steps) to 21 s (7 atoms, 4×4×4 k-mesh, 8 steps) on 16 vCPUs, summing to 57 s.", "Our DFT code, r²SCAN+U+rVV10 single point with band energies, 4 runs (14 atoms, spin-polarised): from 10 s (3×3×3 k-mesh, bands at 9 k-points) to 28 s (96 k-points, bands at 10 k-points) on 16 vCPUs (Intel Xeon), summing to 82 s.", "Our DFT code, r²SCAN+U+rVV10+SOC single point with band energies, 2 runs (14 atoms, 3×3×3 k-mesh): 12 s (bands at 9 k-points) and 21 s (with a search for the band edges over many further k-points) on 16 vCPUs.", "Together these used 57 vCPU-minutes."]}}